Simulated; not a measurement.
{"formula": "FrEuW2O8", "space_group": "C2/c", "property": "magnetic ordering temperature, exchange couplings and magnons", "method": {"name": "r²SCAN+U (U = 5.4 eV on Eu and 3 eV on W) linear response, with a classical Monte Carlo", "program": "The DFT code and UppASD 6.0.2", "known_error": "Our tests had too few crystals with such spins to give its error."}, "notes": ["These values belong to the calculated collinear order, which may well not be the real one, and another order would have others.", "The spins are turned slightly, with all the electrons free to relax, and the energy is mapped on E = −Σ J e·e over pairs of unit vectors, so a positive J favours parallel spins.", "The response is on a k-mesh of 60 points, with 252 empty bands and a smearing of 0.05 eV.", "The Curie–Weiss temperature is much rougher than an ordering temperature, and can have the wrong sign where couplings compete.", "With the same couplings, quantum spins S would have mean-field and Curie–Weiss temperatures (S + 1)/S times as large as these classical ones.", "The model leaves out the spins' dipolar energy, which matters where they order at a few kelvin.", "With a U the couplings and magnons may still be too strong. Classical spins order too low, which can hide that in the temperature.", "The values leave out spin–orbit coupling.", "The remaining notes are on the crystal's structure and ground state.", "Nearly all the compounds of Fr from which the hull is built are copies of like elements' compounds, so a missing competing phase is likelier than usual.", "r²SCAN puts Eu's filled 4f levels too high, which narrows the gap of a compound of divalent Eu or closes it, and its volume can be 5% too small. It also binds trivalent Eu too weakly, by about 0.6 eV for each Eu atom beyond its usual error, in our test against measurement.", "Beside the open 4f shell of trivalent Ce, Eu or Yb, the gap in r²SCAN+U usually opens at the 4f levels, and was 4 to 8 times too narrow in our tests on five oxides.", "r²SCAN+U can choose the wrong magnetic order, or give one to a crystal that really has none."], "caution": "Some of these results are doubtful; see the notes after them.", "values": {"curie_temperature_K": null}, "structure": {"cell": {"a": 10.834, "b": 10.807, "c": 7.665, "beta": 130.03}, "sites": [["Fr", "4e", 0, 0.1959, 0.25], ["Eu", "4e", 0, 0.7729, 0.25], ["W", "8f", 0.1905, 0.4964, 0.7245], ["O", "8f", 0.0232, 0.3952, 0.9704], ["O", "8f", 0.1383, 0.0776, 0.7068], ["O", "8f", 0.183, 0.436, 0.4289], ["O", "8f", 0.2288, 0.1549, 0.1372]], "relaxed_in": "r²SCAN+U (U = 3 eV on W)", "starting_structure": "a guess, made by putting other elements into another crystal's structure, with its cell estimated from like compounds, by learned potentials and a fit to DFT's volumes"}, "ground_state": {"method": "r²SCAN+U", "program": "dft", "energy_above_hull_meV_per_atom": 18, "magnetic_order": "ferromagnetic", "kind_of_order_is_decided_in_this_method": false}, "notes_on_the_results": {"notes": ["None of the figures below is given as a value, since its Eu has the moment of the trivalent ion, whose real orbital moment cancels its spin, so that the real crystal may lack the model's spins on Eu.", "In this calculation it is an insulator. Its spins are Eu 6.00 μB, with what they induce around them.", "The chief couplings in meV, each with the first atom's number of such neighbours: Eu–Eu +0.08 (2 at 4.19 Å), −0.03 (2 at 7.03 Å), +0.01 (6 at 7.66 Å).", "All of one atom's couplings add up to: Eu +0.16 meV. The model fades them out between 7 and 14 Å, and each sum is of the faded ones, though the chief couplings are given whole.", "Cooled in UppASD, the model ends in another collinear order, 0.01 meV per spin below this order. That gain is 12.1% of the cooled state's energy. In that state the Eu–Eu pairs at 7.03 Å that are parallel in this order have a mean cosine of −1.00, and the Eu–Eu pairs at 7.66 Å that are parallel in this order have a mean cosine of −0.33.", "In a classical Monte Carlo (UppASD) the cooled state orders at 0.24 K, against 0.71 K in mean field. That state isn't the collinear order that was calculated. Couplings from small turns may not hold so far from the calculated order, so they suggest only that turning some spins would lower it. The Curie–Weiss temperature is +0.63 K for these classical spins.", "In our tests this response put near neighbours' couplings up to about 4 meV too far in favour of the order that it started from. With couplings as weak as these, that can decide whether the order is stable, and raise its temperature and its magnons' energies and speeds.", "The remaining notes are on the crystal's structure and ground state.", "Its Eu has a moment of about 6 μB, which marks it as trivalent, or nearly so. The real trivalent ion has no moment in its ground state, since its orbital moment, which is left out here, cancels its spin. r²SCAN+U also puts its one empty majority-spin 4f level at or just above the Fermi level, which closes any real gap or makes it far too narrow.", "The magnetic order is undecided, since the lowest states are too close to rank with confidence."]}, "run_times": {"this_property": ["r²SCAN+U single point (24 atoms, 48 k-points, spin-polarised, light settings): 24 s on 16 vCPUs (Intel Xeon).", "r²SCAN+U single point with exchange couplings (24 atoms, 60 k-points, spin-polarised): 5.8 min on 16 vCPUs (Intel Xeon).", "UppASD, classical Heisenberg Monte Carlo temperature scan with the model's ground state (2 spins and 70 couplings per cell, supercells of some thousands of spins): 21 s on 16 vCPUs (AMD EPYC).", "Together these used 1.8 vCPU-hours."]}}